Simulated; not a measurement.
{"formula": "Ba2YbAmO6", "space_group": "C2/m", "property": "magnetic ground state among collinear orders", "method": {"name": "r²SCAN", "program": "dft", "known_error": "On compounds of Ce, Yb and the actinides in our tests, it told rightly whether a magnet has a net moment or is an antiferromagnet in 29 of 41, and gave moments to 30 of 43 that have no magnetic order."}, "notes": ["The moments are spins alone, and a site's is that within a sphere whose radius is about 0.4 of its atom's shortest bond.", "A label such as O1 counts that element's sites, in the structure's order.", "The values with spin–orbit coupling rest on a further run, with no atom moved and the spins started along c. All the others leave it out.", "Nearly all the compounds of Am from which the hull is built are copies of like elements' compounds, so a missing competing phase is likelier than usual.", "r²SCAN binds trivalent Yb too weakly, by about 0.6 eV for each Yb atom beyond its usual error, and divalent YbCl₂ by 0.4, in our tests against measurement. It also puts Yb's filled 4f levels too high, which narrows the gap of a compound of divalent Yb or closes it.", "A partly filled 5f shell has several states in r²SCAN, and a calculation can end in one that is up to 0.1 eV per atom above the lowest, with another gap and another ranking of the magnetic orders. In our tests against measurement, r²SCAN bound trivalent americium too weakly, by about 0.8 eV for each Am atom, and tetravalent by 0.4. So it can make americium divalent where it really isn't.", "The moments on americium are the spins alone, without the orbital moment. In trivalent americium, the usual kind, the orbital moment cancels the spin, so americium may really have no moment.", "r²SCAN puts the filled 5f levels of americium too high and the empty ones too low, so the real gap may be much wider than r²SCAN's, as it was by 1.5 to 2 eV in our tests of three dioxides.", "With spin–orbit coupling a gap in r²SCAN is usually too narrow, so it needn't be nearer the real one than the gap without."], "caution": "Some of these results are doubtful; see the notes after them.", "structure": {"cell": {"a": 10.504, "b": 6.073, "c": 6.104, "beta": 125.37}, "sites": [["Ba", "4i", 0.25, 0, 0.7461], ["Yb", "2a", 0, 0, 0], ["Am", "2d", 0, 0.5, 0.5], ["O", "4i", 0.2546, 0, 0.1979], ["O", "8j", 0.031, 0.2543, 0.2855]], "relaxed_in": "r²SCAN", "starting_structure": "a guess, made by putting other elements into another crystal's structure, with its cell estimated from like compounds, by learned potentials and a fit to DFT's volumes"}, "values": {"magnetic_order": "antiferromagnetic", "net_moment_μB_per_formula_unit": 0.0, "site_moments_μB": {"Yb": [0.93, -0.93], "Am": [3.98, -3.98], "O1": [0.09, -0.09], "O2": [0.08, -0.08]}, "with_spin_orbit": {"sizes_of_spin_moments_μB": {"Yb": 0.84, "Am": 3.77}}, "without_it_on_the_same_k_points": {"sizes_of_spin_moments_μB": {"Yb": 0.93, "Am": 3.98}}}, "ground_state": {"method": "r²SCAN", "program": "dft", "energy_above_hull_meV_per_atom": 0}, "notes_on_the_results": {"notes": ["By their coarse meshes of k-points, the list's energies can be several meV off.", "The crystal's relaxation began in space group P2_1/c with 20 atoms in the primitive cell, and ended within 0.03 Å of the higher symmetry of space group C2/m.", "One compound that might be among its lowest competing phases, Yb₁₅AmO₂₄ (structure by analogy, space group C2, with 40 atoms in its primitive cell), went uncalculated, so the energy above the hull may be too low.", "Am spins are opposed in 2/5 of the Am–Am pairs at 6.07 Å and in all at 6.10 Å. Yb spins are opposed in 2/5 of the Yb–Yb pairs at 6.07 Å and in all at 6.10 Å. The spins form (001) layers 2.5 Å apart, two up and two down.", "This is the lowest state found from 18 collinear starts. The list's distances and energies, per Yb or Am atom, are from rougher runs with fewer k-points, on the structure relaxed from parallel spins. With the two compared states relaxed and with the full k-points, this state lies 3.6 meV per Yb or Am atom below the state that parallel spins led to. The order that is lowest in the list was relaxed too, and ended clearly higher. Some spins of a parallel start turned over by themselves, so there is no relaxed parallel state to compare with. The list leaves out further states, from −9.7 up."]}}